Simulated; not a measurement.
{"film": "amorphous In–Ga–Zn oxide (In:Ga:Zn = 1:2:1)", "defect": "one added H", "method": "Plane-wave PAW DFT in VASP 6.6.1, with the potentials In_d, Ga_d_GW, Zn, O and H, at 450 eV, in a periodic amorphous cell of about 72 metal atoms, made self-consistent at the one k-point (¼, ¼, ¼). Each run begins with a rough one in PBEsol, which in a charged cell gives a BRMIX warning, as it starts from neutral atoms. Every run is a single point at a structure that r²SCAN relaxed in our DFT code, in a cell that a learned potential had quenched. A defect's structure is a minimum from a search about one site. It needn't be the lowest there, nor its charge the stable one. The cell has one defect for about 100 O, and a uniform background cancels any charge. Its O are matched to the perfect film's by the least movement, which also names any vacant site, and a distance from the defect is from the nearest of that site and its H. r²SCAN and LAK are meta-GGAs, and HSE06 is a screened hybrid. A quadrupole coupling, as NMR sees it, is C_Q = eQV_zz/h, where V_zz is the largest principal value in size of the electric field gradient at the nucleus, with the atoms at rest and no spin. η is that tensor's asymmetry, from 0 to 1, and near 1 the sign of C_Q means little. Q is 2.85783 for ²H, −25.58 for ¹⁷O, 772 for ¹¹⁵In, 107 for ⁷¹Ga and 122 for ⁶⁷Zn, in mb (Pyykkö, Mol. Phys. 116, 1328, 2018), the last good to 8%. The cores are frozen, so their polarisation is left out. The atoms described are any H, any hydroxyl's O, the nearest metal to any H on metal and, where electrons are trapped, the nearby metal or pair of metals whose spheres gain most s electrons in r²SCAN. Beside an H, those must also match the metals that hold the electrons in our DFT code. If that leaves no O or no metal, the most changed one is added, which is that within 4 Å whose 1s level the defect moves most, up or down. In, Ga and Zn count as bonded to O within 2.65, 2.35 and 2.5 Å, and to H within 2.45, 2.2 and 2.25, and H to O within 1.3.", "film's_making": "The film is modelled by 8 cubic, periodic and stoichiometric cells of 171 atoms, with no surface and no hydrogen of their own. A learned potential cooled each from a melt, at 10 K/ps from 1,900 to 700 K, at no pressure. r²SCAN relaxed the cells to zero pressure, though a cube keeps a shear stress of about 1 GPa, and aged them: it put a vacancy (neutral, and +2) or a proton at each O, or a hydride beside each metal atom, relaxed, undid that and relaxed again, and kept any form that was over 0.04 eV lower with no O–O or metal–metal bond. A wider search can still find lower ones. A sputtered or ALD film isn't made so, and its structure may differ.", "known_errors": "Against PySCF's r²SCAN with all electrons in 11 small molecules, the gradients at In, Ga and Zn were on average 10 to 12% too small with the usual potentials, and 2 to 4% with semicore ones, which free the next s and p shells. With either they were about 4% too small at O, and 3% too large at H. In four cells of amorphous InGaZnO₄, semicore potentials raised In's by 10%, Ga's by 9% and Zn's by 4%. No value here is corrected for that. In five defects' cells with the usual potentials, a cutoff of 600 eV or four k-points moved an element's in r²SCAN by under 1% on average. No larger cell was tried, and no second code has repeated a film.", "lab_check": "Against seven measured couplings of Zn, Ga and O in crystalline oxides and hydroxides, r²SCAN's median miss was 20%, which misses our bar of 15%, LAK's 20% and HSE06's 18%. r²SCAN's were 20 to 26% too small at three Ga, 43% at the one Zn, and up to 17% too large at three O. With semicore potentials, which we tried afterwards, its median miss was 18%. We found none at In or H, or in a film.", "series": "Quadrupole couplings: added H atoms in amorphous In–Ga–Zn oxide (In:Ga:Zn = 1:2:1)", "cell": {"name": "cell 8, site 91", "atoms_with_no_defect": "In18 Ga36 Zn18 O99", "side_Å": 12.93, "film's_density_g/cm³": 5.66}, "charge": "−1", "hydrogen_is": "H on metal", "atoms_within_4_Å_of_the_defect_or_described_below,_by_their_numbers_in_this_cell,_xyz_in_Å": "H 171: 0.00 0.00 0.00; Ga 51: 1.37 0.25 0.72; O 109: 0.21 -0.05 -2.53; O 79: 0.60 0.38 2.53; O 127: 2.40 -1.14 -0.31; Ga 21: -1.36 -0.97 -2.14; O 100: 2.08 1.87 -0.18; Ga 18: 1.87 -0.70 -2.07; O 74: -2.32 -1.40 1.26; O 91: 0.30 -2.55 1.79; Zn 55: -1.17 -2.90 0.67; O 106: -2.89 -0.37 -1.37; O 153: -1.10 -2.67 -1.42; O 116: -0.20 3.05 1.31; Zn 56: -0.24 -1.26 3.10; Ga 47: -0.07 2.05 2.84; O 89: 3.07 0.49 1.74; Zn 54: 1.00 3.55 -0.15", "about_this_form": ["This form came from a search for H on metal, which usually isn't the lowest at this charge: in r²SCAN a hydroxyl beside a metal–metal bond is often lower."], "nuclei": [{"nucleus": "²H of atom 171", "is": "an H on metal", "neighbours_(and_how_many_O_each_metal_has)": "Ga at 1.57 Å (4 O); nearest O at 2.54 and 2.63 Å", "C_Q_MHz": {"r²SCAN": 0.074, "LAK": 0.077, "HSE06": 0.075}, "η": {"r²SCAN": 0.06, "LAK": 0.06, "HSE06": 0.05}}, {"nucleus": "¹⁷O of atom 79", "is": "the most changed O within 4 Å", "neighbours_(and_how_many_O_each_metal_has)": "Ga at 1.83 Å (4 O), Zn at 1.92 Å (4 O), Ga at 1.97 Å (4 O), Zn at 2.37 Å (5 O)", "from_the_defect_Å": 2.63, "in_the_perfect_film": "Ga at 1.82 Å (4 O), Ga at 1.85 Å (4 O), Zn at 1.96 Å (4 O)", "moved_from_there_Å": 0.48, "in_the_perfect_film_in_r²SCAN": {"C_Q_MHz": 5.75, "η": 0.43}, "C_Q_MHz": {"r²SCAN": 3.91, "LAK": 3.73, "HSE06": 4.02}, "η": {"r²SCAN": 0.44, "LAK": 0.43, "HSE06": 0.45}}, {"nucleus": "⁷¹Ga of atom 51", "is": "the nearest metal to an H on metal", "neighbours": "O at 1.97, 1.99, 2.00 and 2.00 Å; H at 1.57 Å; nearest metal Ga at 2.99 Å", "from_the_defect_Å": 1.57, "in_the_perfect_film": "O at 1.81, 1.82, 1.89 and 1.90 Å; nearest metal Ga at 2.86 Å", "moved_from_there_Å": 0.24, "in_the_perfect_film_in_r²SCAN": {"C_Q_MHz": -20.6, "η": 0.85}, "C_Q_MHz": {"r²SCAN": -34.1, "LAK": -34.1, "HSE06": -35.0}, "η": {"r²SCAN": 0.62, "LAK": 0.62, "HSE06": 0.61}}], "other_atoms_within_4_Å": {"columns": "the atom (and its neighbours), its distance from the defect in Å, C_Q in MHz in the perfect film in r²SCAN, the same here in r²SCAN, LAK and HSE06, and η here in r²SCAN", "rows": ["O 109 (InGa2) 2.54 4.55 5.26 4.98 5.43 0.64", "O 127 (InGa3, was Ga2) 2.67 4.79 4.21 3.99 4.40 0.22", "Ga 21 (4 O) 2.72 -14.2 -16.1 -16.1 -16.8 0.50", "O 100 (Ga2Zn2) 2.80 2.82 1.68 1.59 1.80 0.43", "Ga 18 (4 O) 2.88 12.2 18.8 19.0 19.3 0.19", "O 74 (Ga2Zn) 2.99 4.07 4.25 3.94 4.37 0.26", "O 91 (InZn2) 3.13 5.72 5.43 5.02 5.63 0.59", "Zn 55 (4 O) 3.19 -22.9 -22.2 -22.4 -23.3 0.78", "O 106 (Ga3) 3.22 5.71 5.84 5.43 6.03 0.61", "O 153 (InGa2Zn) 3.22 1.96 1.85 1.79 1.91 0.83", "O 116 (Ga2Zn) 3.32 5.27 5.30 4.86 5.50 0.20", "Zn 56 (4 O) 3.35 31.0 28.2 28.7 28.4 0.03", "Ga 47 (4 O) 3.50 13.7 14.9 14.8 15.5 0.53", "O 89 (InGa2Zn) 3.57 -1.18 -1.21 -1.17 -1.23 0.22", "Zn 54 (4 O) 3.69 15.4 11.9 12.2 12.1 0.78"]}, "run_times": ["r²SCAN ground state, with core levels and field gradients, in VASP, 2 runs (171 to 172 atoms): 720 to 729 s each on 16 vCPUs (AMD EPYC, Intel Xeon).", "LAK ground state, with core levels and field gradients, in VASP (172 atoms): 1,306 s on 16 vCPUs (AMD EPYC).", "HSE06 ground state, with core levels and field gradients, in VASP (172 atoms): 3,152 s on 16 vCPUs (AMD EPYC)."]}